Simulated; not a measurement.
{"formula": "BaNiCr2O8", "space_group": "R-3", "property": "lattice thermal conductivity", "of": {"temperature_K": 600}, "method": {"name": "the phonons' Boltzmann equation with three-phonon, four-phonon and isotope scattering but none by spins, and wave-like tunnelling between branches, on forces from r²SCAN+U", "program": "The DFT code, phono3py 4.13 and FourPhonon 1.3, with our own scripts for the force constants", "known_error": "In our test of r²SCAN near 300 K on 7 crystals with such strongly damped phonons, it was typically a factor of 1.4 from the measured value, and mostly too low. None of those was a metal or a magnet, or held hydrogen."}, "notes": ["The crystal is taken as perfectly ordered, and any mixing of its elements on one kind of site, as in a solid solution, would usually lower the conductivity, and greatly if their masses differ widely.", "The conductivity is a mean over directions, for the perfect lattice as it is at 0 K, whether or not that survives to this temperature.", "The force constants were fitted to the forces in 118 randomly displaced supercells, with Born charges found by perturbation theory with PBEsol+U, on the crystal as relaxed in that, with a U of 2.8 eV on Cr and 6.2 eV on Ni.", "The forces are those of the ferromagnetic state that was calculated, at 0 K. Heat that the spins carry is left out, and so is their scattering of phonons. That scattering would lower the lattice's part, above all where the spins are disordered. In our test at 300 K, MnF₂, MnO and MnTe, and NiO and Fe₂O₃ with a U, came out at 0.7 to 1.4 times their measured conductivities, but Cr₂O₃ at 3.4 times.", "The strongest bonds set the cubic forces' share, which says little of a loosely held atom.", "The carriers' medians are weighted by the heat that each mode carries, and that of the free path needn't be the product of the other two. These medians follow whichever modes still carry the heat, so more scattering can raise them.", "Branches are counted from the lowest at each wavevector.", "The phonons' mesh has 729 wavevectors, and a listed mode's share of the heat is that of all its equivalent wavevectors together. The modes nearest Γ also stand for the longer waves that the mesh misses, so their shares, and those of the lowest frequencies, depend on the mesh. The four-phonon rates are sampled at random, so the lifetime and share of a mode that is scattered mostly that way can be far off.", "Tunnelling between branches is in the conductivity, and is left out of the shares of the heat and of the medians.", "An element's sites are numbered in the order in which the structure lists them.", "The heat capacity and the diffusivity too are the vibrations' alone.", "Wavevectors q are in the reciprocal axes of the conventional cell.", "The remaining notes are on the crystal's structure and ground state.", "In our tests on oxides of divalent Mn or Ni, the gap in r²SCAN with a U was mostly too narrow, by up to 1.8 eV.", "r²SCAN+U can choose the wrong magnetic order, or give one to a crystal that really has none."], "caution": "Some of these results are doubtful; see the notes after them.", "values": {"conductivity_W_per_m_K": 1.5, "conductivity_by_axis_W_per_m_K": {"a": 1.7, "b": 1.7, "c": 1.1}, "isotopically_pure_conductivity_W_per_m_K": 1.5, "conductivity_in_100_nm_grains_W_per_m_K": 1.3, "conductivity_by_axis_within_one_100_nm_grain_W_per_m_K": {"a": 1.5, "b": 1.5, "c": 0.97}, "frequency_below_which_heat_is_carried_in_100_nm_grains_cm-1": {"50%": 57, "90%": 223}, "percent_of_heat_by_the_lowest_three_branches_in_100_nm_grains": 62, "lattice_thermal_diffusivity_mm2_per_s": 0.53, "isochoric_heat_capacity_MJ_per_m3_K": 2.83, "heat_carriers": {"median_free_path_nm": 7.4, "median_speed_km_per_s": 2.3, "median_lifetime_ps": 2.7, "percent_of_heat_capacity_that_carries_half_the_heat": 0.85}, "frequency_below_which_heat_is_carried_cm-1": {"50%": 52, "90%": 210}, "percent_of_heat_by_frequency_cm-1": {"0 to 50": 47, "50 to 100": 26, "100 to 150": 12, "150 to 200": 6, "200 to 250": 3, "250 to 300": 2, "300 to 350": 0, "350 to 400": 2, "over 400": 3}, "percent_of_heat_by_branch": {"1": 23, "2": 21, "3": 22, "4": 4, "5": 5, "6": 5, "7 to 36": 19}, "modes_that_carry_the_most_heat": [{"branch": 3, "at": "q = (1/9, 0, 0)", "equivalent_wavevectors": 6, "frequency_cm-1": 43, "speed_km_per_s": 5.0, "lifetime_ps": 4.7, "percent_of_heat": 4.7}, {"branch": 2, "at": "q = (1/9, 0, 0)", "equivalent_wavevectors": 6, "frequency_cm-1": 26, "speed_km_per_s": 3.2, "lifetime_ps": 9.6, "percent_of_heat": 3.9}, {"branch": 2, "at": "q = (1/9, 0, 1/3)", "equivalent_wavevectors": 6, "frequency_cm-1": 25, "speed_km_per_s": 2.5, "lifetime_ps": 18, "percent_of_heat": 3.8}, {"branch": 3, "at": "q = (0, 1/9, 1/3)", "equivalent_wavevectors": 6, "frequency_cm-1": 44, "speed_km_per_s": 4.2, "lifetime_ps": 5.6, "percent_of_heat": 3.2}, {"branch": 1, "at": "q = (1/9, 0, 1/3)", "equivalent_wavevectors": 6, "frequency_cm-1": 23, "speed_km_per_s": 2.3, "lifetime_ps": 18, "percent_of_heat": 3.1}, {"branch": 3, "at": "q = (0, 0, 1/3)", "equivalent_wavevectors": 2, "frequency_cm-1": 20, "speed_km_per_s": 3.9, "lifetime_ps": 28, "percent_of_heat": 3.0}, {"branch": 1, "at": "q = (1/9, 0, 0)", "equivalent_wavevectors": 6, "frequency_cm-1": 25, "speed_km_per_s": 3.0, "lifetime_ps": 7.8, "percent_of_heat": 2.9}, {"branch": 1, "at": "q = (0, 1/9, 1/3)", "equivalent_wavevectors": 6, "frequency_cm-1": 28, "speed_km_per_s": 3.1, "lifetime_ps": 7.8, "percent_of_heat": 2.4}], "heat_capacity_weighted_anharmonic_linewidth_percent_of_frequency": 4.8, "cubic_forces_at_classical_thermal_displacements_percent_of_harmonic": 20, "four_phonon_percent_of_heat_carrying_phonons_scattering": 17, "tunnelling_percent_of_conductivity": 26}, "structure": {"cell": {"a": 5.009, "c": 21.837}, "sites": [["Ba", "3a", 0, 0, 0], ["Ni", "3b", 0, 0, 0.5], ["Cr", "6c", 0, 0, 0.2427], ["O", "6c", 0, 0, 0.318], ["O", "18f", 0.0106, 0.3618, 0.8879]], "relaxed_in": "r²SCAN+U (U = 2.4 eV on Ni and 1 eV on Cr)", "starting_structure": "a calculated one from the Alexandria database"}, "ground_state": {"method": "r²SCAN+U", "program": "dft", "energy_above_hull_meV_per_atom": 31, "magnetic_order": "ferromagnetic", "kind_of_order_is_decided_in_this_method": false}, "notes_on_the_results": {"notes": ["The conductivity would be 21% higher without four-phonon scattering, and unchanged in the relaxation-time approximation.", "Our own correction for the longest sound waves, which phono3py's mesh samples poorly, gives 10% of the conductivity.", "The grains' walls are taken to scatter every phonon. The conductivity in grains includes 0.39 W/(m K) of tunnelling, which was calculated again with the walls' scattering added to the modes' widths. The values by axis within one grain include tunnelling.", "Tunnelling isn't calculated again for the mean values without four-phonon scattering and with one isotope of each element, but is held at 0.39 W/(m K).", "By the fitted force constants, the lowest optical mode at Γ is 94 cm⁻¹, moving the atoms mostly perpendicular to c, with 65% of its kinetic energy on Ba, 15% on O (15% on O2) and 11% on Ni; and the lowest mode of the waves that double the cell, at q = (0, 1/2, 1), is 57 cm⁻¹, moving the atoms mostly along c, with 82% of its kinetic energy on Ba. A mode can be low because its atoms are heavy, so these shares needn't show which atom is held most loosely.", "At 600 K its phonons are strongly damped. Heat then also shifts their frequencies, which is left out, and can change the value by a third or more.", "A separate calculation of its harmonic spectrum, by frozen waves, found no imaginary mode at its own wavevectors.", "The remaining notes are on the crystal's structure and ground state.", "The magnetic order is undecided, since the lowest states are too close to rank with confidence."]}, "run_times": {"this_property": ["Drawing of randomly displaced supercells: 2 s on 4 vCPUs (AMD EPYC).", "r²SCAN+U single point, 118 runs (spin-polarised): from 12 s (36 atoms, 2×2×2 k-mesh) to 51 s (60 atoms, 12 k-points) on 16 vCPUs, summing to 41 min.", "r²SCAN+U single point, 4 runs (36 atoms, 6 k-points, spin-polarised): 26 to 30 s each on 4 vCPUs (AMD EPYC), summing to 1.9 min.", "PBEsol+U single point, 2 runs (12 atoms, spin-polarised): 11 s (81 k-points) and 21 s (256 k-points) on 4 vCPUs (AMD EPYC).", "PBEsol+U relaxation (12 atoms, 81 k-points, spin-polarised, 6 steps): 15 s on 4 vCPUs (AMD EPYC).", "PBEsol+U single point with band energies, 2 runs (12 atoms, 256 k-points, spin-polarised): 14 s (bands at 80 k-points) and 15 s (bands at 77 k-points) on 16 vCPUs (AMD EPYC).", "PBEsol+U DFPT permittivity and Born charges with their ground state (12 atoms, 108 k-points, further k-points of its own for the field's response, spin-polarised): 25 s on 16 vCPUs (AMD EPYC).", "phono3py and FourPhonon, phonon Boltzmann transport with three-phonon scattering and randomly sampled four-phonon processes, after a fit of force constants to given forces (12 atoms, 729 three-phonon q-points): 5.3 min on 16 vCPUs (AMD EPYC).", "Together these used 13 vCPU-hours."]}}